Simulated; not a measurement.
{"formula": "Sr2CuO3", "space_group": "Immm", "property": "dielectric response", "method": {"name": "PBEsol+U (U = 7 eV on Cu) perturbation theory, at 0 K, in its magnetic order and averaged over that order's domains", "program": "dft", "known_error": "In our tests of PBEsol on magnetic insulators, nearly all with a U, the electronic permittivity was typically 17% above the measured one (17 crystals, whose mean errors ran from 5 to 40%), and the static one typically 15% off, mostly too high, and at worst by about 43% (19, many measured at room temperature)."}, "notes": ["The indices and the reflectance, at normal incidence, hold well below the gap and above the vibrations, and the polarisability is by Clausius and Mossotti's relation. A single permittivity is a mean over directions, and the single index and the reflectance follow from the mean electronic permittivity. The principal indices are listed lowest first, and the birefringence is their spread.", "Tensors have x along a and y in the plane of a and b, and a Born tensor is that of the atom at its site's listed position, with a row for each direction of the field. An element's sites are numbered in the structure's order.", "The listed frequencies are harmonic, at Γ and transverse, with each degenerate set given once. Stability away from Γ wasn't calculated.", "The remaining notes are on the crystal's structure and ground state.", "r²SCAN can choose the wrong magnetic order, or give one to a crystal that really has none."], "caution": "Some of these results are doubtful; see the notes after them.", "values": {"static_permittivity": 14.7, "electronic_permittivity": 6.71, "ionic_permittivity": 7.97, "refractive_index": 2.59, "principal_refractive_indices": [1.986, 2.306, 3.296], "birefringence": 1.31, "reflectance_below_the_gap": 0.196, "electronic_polarisability_Å3_per_formula_unit": 13.4, "static_permittivity_tensor": [[13.1, 0, 0], [0, 19.4, 0], [0, 0, 11.6]], "electronic_permittivity_tensor": [[3.95, 0, 0], [0, 10.9, 0], [0, 0, 5.32]], "born_charges_e": [{"site": "Sr", "mean": 2.48, "tensor": [[2.59, 0, 0], [0, 2.3, 0], [0, 0, 2.55]]}, {"site": "Cu", "mean": 1.49, "tensor": [[0.14, 0, 0], [0, 2.64, 0], [0, 0, 1.68]]}, {"site": "O1", "mean": -2.09, "tensor": [[-1.62, 0, 0], [0, -3.3, 0], [0, 0, -1.34]]}, {"site": "O2", "mean": -2.18, "tensor": [[-1.85, 0, 0], [0, -1.97, 0], [0, 0, -2.72]]}], "infrared_active_frequencies_cm-1": [153, 167, 203, 206, 294, 317, 372, 445, 540], "permittivity_that_each_adds": [1.53, 1.27, 0.52, 0.96, 0.99, 1.19, 0.48, 0.66, 0.39], "other_optical_frequencies_cm-1": [117, 126, 195, 203, 298, 462], "highest_polar_longitudinal_frequency_cm-1": 574}, "structure": {"cell": {"a": 3.51, "b": 3.915, "c": 12.639}, "sites": [["Sr", "4i", 0, 0, 0.3528], ["Cu", "2a", 0, 0, 0], ["O", "2d", 0.5, 0, 0.5], ["O", "4i", 0, 0, 0.1544]], "relaxed_in": "r²SCAN", "starting_structure": "a measured one from the Crystallography Open Database"}, "ground_state": {"method": "r²SCAN", "program": "dft", "energy_above_hull_meV_per_atom": 0, "magnetic_order": "antiferromagnetic"}, "notes_on_the_results": {"notes": ["Perturbation theory here doesn't take r²SCAN with spin, so the crystal was relaxed again in PBEsol+U, with a U of 7 eV on Cu. These results are for that crystal, and the structure that is given is the one from which it began. The new cell is 1.5% smaller, and its gap on the k-mesh is 1.34 eV.", "Of the 7.97 that the ions add to the mean permittivity, 1.53 comes from the vibration at 153 cm⁻¹ (kinetic energy 54% Cu, 34% Sr and 12% O), 1.27 from that at 167 cm⁻¹ (46% Cu, 38% Sr and 17% O) and 1.19 from that at 317 cm⁻¹ (80% O and 19% Cu). The polar vibrations' mean frequency, weighted by what each adds and taken over inverse squares, is 212 cm⁻¹.", "The lowest optical vibration's kinetic energy is 92% Sr, and the highest one's 87% O and 13% Cu.", "With so narrow a gap the electronic permittivity can be far off.", "Whether it has a gap depends on its magnetic state, since it is a metal in at least one other that was tried.", "The structure's symmetry forbids piezoelectricity.", "A separate calculation in HSE06, on the structure that is given, gave a mean electronic permittivity of 4.17. HSE06 was usually the nearer to measurement in our tests on magnets, so this record's electronic permittivity and indices may be too high by more than its known error says. But with so narrow a gap HSE06's can be far off too.", "The remaining notes are on the crystal's structure and ground state.", "Without a U, the gap in r²SCAN of a compound with moments on an open d shell can be several times too narrow."]}, "run_times": {"this_property": ["PBEsol+U single point, 5 runs (12 atoms, spin-polarised): from 5 s (32 k-points, light settings) to 19 s (240 k-points) on 4 vCPUs (AMD EPYC), summing to 51 s.", "PBEsol+U search for the lowest filling of the orbitals, 2 runs (12 atoms, 20 k-points, spin-polarised, light settings): 3 to 8 s each on 4 vCPUs.", "PBEsol+U relaxation (12 atoms, 60 k-points, spin-polarised, 8 steps): 26 s on 16 vCPUs (AMD EPYC).", "PBEsol+U single point with band energies, 3 runs (12 atoms, 240 k-points, spin-polarised): from 11 s (bands at 30 k-points) to 18 s (bands at 42 k-points) on 16 vCPUs, summing to 45 s.", "PBEsol+U DFPT Γ-point phonons, permittivity and Born charges with their ground state (12 atoms, 135 k-points, 240-point k-mesh for the field's response in a reduced basis, spin-polarised): 13 min on 16 vCPUs (Intel Xeon).", "Together these used 3.9 vCPU-hours."]}}